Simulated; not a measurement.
{"what": "the F 1s, Ga 2p and O 1s XPS lines at a defect", "defect": "a vacancy of N", "passivant": "2 F", "place": "1.5 Å into the GaN from interface 1, the Ga face, (0001), of GaN under Al₂O₃", "stack": "Al₂O₃ on GaN(0001)", "series": ["XPS lines: the passivants of one N vacancy (at N124, a vacancy of N) in a stack of Al₂O₃ on GaN(0001), by the passivant"], "model": "The clean cell has 285 atoms and is 11.5 × 11.5 Å in the plane. It repeats 13 Å of GaN and 11 Å of amorphous Al₂O₃, with no vacuum. The cell is a periodic stack of 13 Å of GaN(0001), at its own r²SCAN lattice in the plane, and 11 Å of amorphous Al₂O₃, of about 3.2 g/cm³. The channel's two faces have 14 Ga–O, 12 N–Al, 3 N–H and 1 Ga–H bonds. The film has just enough oxygen to close every shell. The learned potentials NEP89 and PET-MAD melted the film and cooled it over about 110 ps, with restraints that kept the faces' chosen bonds, the layers and a small dipole, and hindered its crystallising. It was chosen from several such quenches for a clean gap and a weak field in the channel, in r²SCAN. r²SCAN made and undid 24 defects in it, to let it settle, and relaxed its atoms and its period. A real interface has many local structures, and this is only one model. The disorder of so small a cell leaves a built-in field of about 0.9 V/nm in the film, in HSE06, which shifts its levels with depth. The Al₂O₃ has partly ordered, following the crystal, with its O in five planes, so it is no true glass, though its band edges are taken as the glass's.", "method": "XPS binding energies by ΔSCF in VASP 6.6.1, with plane waves to 420 eV and PAW potentials, in the screened hybrid HSE06, the meta-GGA r²SCAN and the GGA PBEsol, each self-consistent. A binding energy is the total energy with one core electron taken from one atom, less the ground state's, with the atoms held. The valence electrons relax about the hole. The hole is spherical and has no spin, and the other core electrons are frozen, so there are no multiplets, spin–orbit splittings, satellites or widths. The structures were relaxed beforehand in our DFT code's HSE06. The runs have the one k-point (¼, ¼, ¼). The electron leaves the cell, and the hole's periodic images are removed by this study's own solution of Komsa and Pasquarello's model, with the layers' calculated optical permittivities. That leaves a lone hole at its nearest interface, with the thick layer on each side going on for ever, and with any layer of under 8.5 Å between them as it is. No layer has free carriers. The defect has the lowest form that a search found near its site, from starts that were built by rule or proposed by learned potentials. It's named as it was built, and its bonds show what it became. Only a few of the added and near atoms have a hole. Most near ones were picked for a bond to an added atom or for the largest change of their potential in our DFT code, so they aren't typical. Each charge has the spin that a search for lower electronic states found in our DFT code, and keeps it with the hole. Of the charges that stayed at the defect, those given are up to three that HSE06 has lowest as the Fermi level crosses the gap of GaN, with the one at its top, and the neutral one of a bare O vacancy. None under −4 was tried, and those over +4 only for some impurities and added protons. The defect's own images are removed by that model too, with static permittivities, and its cell is lined up with the clean stack at the far atoms. The PAW files are Al_GW, F, Ga_d, H, N and O. VASP's warning from BRMIX comes once, as a charged cell's run starts from neutral atoms' densities, and is harmless there. Where mixing didn't settle, a run went on by direct minimisation, and any error from FEXCP is that first try's.", "known_errors": "Against measurements, this study's HSE06 values (r²SCAN's at metals) were off on average by 0.32 eV (28.4%) in 55 shifts of atoms at interfaces or defects (with the right sign in 50 of the 51 of 0.3 eV or more), 0.33 eV (12.1%) in 16 shifts between layers (with the right sign in 16 of the 16 of 0.3 eV or more) and 0.42 eV (42% of a typical shift of 1 eV) in 38 lines counted from another element's or from a metal's Fermi level. Our marks are 25% with nine right signs in ten for each of the first two groups, and 0.5 eV for the third. By those, the first misses. Without GeO₂'s values, whose miss led us to change Ge's PAW file, the first group was 0.29 eV (26.6%) off, and the first misses. 49 more measured values have no calculated one. A measured peak's assignment to a bonding is itself often inferred, and some were measured on another shell, as Ga's and Ge's 3d. Of the shifts in the first two groups, Ga's 6 were 0.39 eV (55%) off, too small; O's 12 were 0.50 eV (32.1%) off. As a test of the frozen core, HSE06's shifts between gas molecules were set against all-electron ΔSCF in PySCF: F 1s was, on average over 9 shifts, 0.05 eV (3%) off, mostly too large; Ga 2p was, on average over 2 shifts, 0.08 eV (5%) too large; O 1s was, on average over 15 shifts, 0.02 eV (1%) off. In r²SCAN, a cell of twice the area moved six shifts in three clean stacks by up to 0.04 eV (4% of a shift of 1 eV), and a 4 × 4 mesh of k-points by up to 0.01. A shift between two layers includes this model's interface dipole. Its error can only be judged from the band offsets, which have the functional's own error too. In our DFT code's HSE06 its barrier for holes from GaN into amorphous Al₂O₃, at its (0001) face, is 0.65 eV (60%) under the median of 5 laboratories' measurements, which span 1.4 eV. In our DFT code's HSE06 its barrier for holes from GaN into amorphous Al₂O₃, at its (000-1) face, is 0.56 eV (28%) under one laboratory's measurement. Over this study's defects the size checks average 0.02, 0.03 and 0.07 eV at charges 0, ±1 and ±2 (about 9, 3 and 6% of the initial-state changes), though far-reaching forms have none. At ±3 and ±4, where few have one, the correction for the defect's images averages 0.4 eV (25%). No higher charge has one, so those are the least sure. ", "notes": ["With the defect in charge +1, 6 bonds beyond the defect's own atoms have formed or broken, so the changes include a rearrangement of the stack."], "conventions": "A shift is positive where the binding energy is higher, and counts from a layer's mean line in the clean stack: Ga 2p from that of the GaN and O 1s from that of the amorphous Al₂O₃. A mean line is that of the layer's regular inner atoms, with their mean initial state and the mean screening of up to three of them. A shift's initial-state part is that of the core's Kohn–Sham level in the ground state, and its final-state part is the rest, which comes from how the hole is screened. Each binding energy is calculated as a difference from the same line in a gas, and put on an absolute scale by the measured F 1s at 694.23 eV in HF (as given in Huang, J. Chem. Theory Comput., 20, 7990, 2024) and O 1s at 539.9 eV in H₂O (as given in Huang, J. Chem. Theory Comput., 20, 7990, 2024). A shift uses no measured value. The valence edge of GaN is its bulk's, at the layer's middle in the clean stack, in each functional's own bands, and a crystal's includes spin–orbit coupling. Its distance from this cell's last filled level is our DFT code's, with r²SCAN's for PBEsol. A measurement from the Fermi level is higher by that level's height over the edge. An IAO charge is an atom's charge in our DFT code's intrinsic atomic orbitals, in HSE06, without the hole. Atoms keep their numbers in the clean stack. A depth counts from the plane that divides two layers, which an interface's own atoms can lie on either side of. Interface 1 is the Ga face, (0001), of GaN under Al₂O₃. Interface 2 is the N face, (000-1), of GaN under Al₂O₃. Added atoms follow the last. A change is an atom's binding energy with the defect, less its own in the clean stack. Places in Å count from the defect's centre, with z across the layers.", "mean_lines_of_the_clean_stack": [{"line": "Ga 2p", "layer": "GaN", "inner_atoms": 45, "of_which_a_hole_counts_in_the_mean": 1, "shift_eV": "the zero", "Ga 2p binding energy from the valence edge of GaN, less that of gaseous GaCl₃ from the vacuum, eV": {"HSE06": -11.11, "r²SCAN": -10.53, "PBEsol": -10.21}, "standard_deviation_of_their_initial_state_shifts_in_PBEsol_eV": 0.05, "slope_of_the_layer's_initial_state_shifts_along_z_in_PBEsol_eV_per_nm": -0.08, "part of the line that is screening by the other layers, in the continuum model, eV": 0.04}, {"line": "O 1s", "layer": "amorphous Al₂O₃", "inner_atoms": 40, "of_which_a_hole_counts_in_the_mean": 3, "shift_eV": "the zero", "O 1s binding energy from the valence edge of GaN, eV": {"HSE06": 529.45, "r²SCAN": 530.07, "PBEsol": 530.33}, "standard_deviation_of_their_initial_state_shifts_in_PBEsol_eV": 0.4, "slope_of_the_layer's_initial_state_shifts_along_z_in_PBEsol_eV_per_nm": 0.7, "part of the line that is screening by the other layers, in the continuum model, eV": -0.1}], "the_same_atoms_in_the_clean_stack": [{"atom": "Ga139", "place": "0.8 Å into the GaN from interface 1", "bonds_angstrom": {"N124": 1.945, "N134": 1.949, "O154": 1.952, "N125": 1.961}, "iao_charge": 0.94, "Ga 2p shift, eV": {"HSE06": 0.46, "r²SCAN": 0.43, "PBEsol": 0.39}, "parts_of_PBEsol's_shift_eV": {"initial_state": 0.15, "final_state": 0.24}}, {"atom": "O151", "place": "1.0 Å into the amorphous Al₂O₃ from interface 1", "bonds_angstrom": {"Al230": 1.884, "Ga136": 1.902, "Al275": 1.909}, "bond_angles_degrees": [96, 130, 132], "iao_charge": -0.84, "O 1s shift, eV": {"HSE06": -0.99, "r²SCAN": -1.02, "PBEsol": -0.96}, "parts_of_PBEsol's_shift_eV": {"initial_state": -0.26, "final_state": -0.7}}], "with_the_defect": [{"charge": "+1", "net_spin_moment_mu_B": 0, "Fermi levels at which our DFT code's HSE06 has it lowest of the charges that stayed at the defect, in eV over the valence edge of GaN where that layer comes nearest, in a gap of 3.21 eV": [0.0, 3.21], "place": "1.1 Å into the GaN from interface 1", "new_bonds_angstrom": {"Ga109–F286": 1.94, "Ga138–F287": 1.92, "Ga139–O151": 2.07, "Ga142–F286": 2.04, "O155–Al213": 2.15, "Al178–O217": 2.09, "Al196–O225": 1.94, "O212–Al228": 2.11, "Al276–F287": 1.97}, "broken_bonds_angstrom": {"Al196–O234": 3.18, "O225–Al252": 2.95}, "atoms_with_a_hole": [{"atom": "F286", "which": "added", "place": "1.8 Å into the GaN from interface 1", "bonds_angstrom": {"Ga109": 1.939, "Ga142": 2.037}, "bond_angles_degrees": [123], "iao_charge": -0.46, "F 1s binding energy from the valence edge of GaN, eV": {"HSE06": 684.05, "r²SCAN": 684.65, "PBEsol": 684.72}}, {"atom": "F287", "which": "added", "place": "0.2 Å into the amorphous Al₂O₃ from interface 1", "bonds_angstrom": {"Ga138": 1.918, "Al276": 1.973}, "bond_angles_degrees": [92], "iao_charge": -0.47, "F 1s binding energy from the valence edge of GaN, eV": {"HSE06": 684.1, "r²SCAN": 684.73, "PBEsol": 684.84}}, {"atom": "Ga139", "which": "2.6 Å from the defect's centre", "place": "0.5 Å into the GaN from interface 1", "bonds_angstrom": {"O154": 1.874, "N134": 1.955, "N125": 1.965, "O151": 2.071}, "iao_charge": 1.02, "Ga 2p shift, eV": {"HSE06": 1.24, "r²SCAN": 1.16, "PBEsol": 1.05}, "parts_of_PBEsol's_shift_eV": {"initial_state": 0.7, "final_state": 0.35}, "change_eV": {"HSE06": 0.78, "r²SCAN": 0.74, "PBEsol": 0.66}, "parts_of_PBEsol's_change_eV": {"initial_state": 0.56, "final_state": 0.1}}, {"atom": "O151", "which": "4.4 Å from the defect's centre", "place": "0.8 Å into the amorphous Al₂O₃ from interface 1", "bonds_angstrom": {"Al275": 1.942, "Al230": 1.962, "Ga136": 2.006, "Ga139": 2.071}, "iao_charge": -0.79, "O 1s shift, eV": {"HSE06": -0.48, "r²SCAN": -0.53, "PBEsol": -0.49}, "parts_of_PBEsol's_shift_eV": {"initial_state": 0.48, "final_state": -0.97}, "change_eV": {"HSE06": 0.51, "r²SCAN": 0.48, "PBEsol": 0.47}, "parts_of_PBEsol's_change_eV": {"initial_state": 0.73, "final_state": -0.26}}], "near_atoms_angstrom": {"F286": [-0.02, 0.48, -0.78], "F287": [0.17, -0.65, 1.22], "Ga142": [1.77, 0.79, 0.14], "Ga138": [-0.73, -2.09, 0.33], "Ga139": [-1.78, 1.74, 0.61], "Ga109": [-0.17, 0.23, -2.7], "O154": [-1.71, 0.77, 2.21], "O157": [2.07, 0.77, 1.93], "N128": [2.89, -0.54, -0.58], "N123": [0.73, -2.94, -0.48], "Al276": [-0.98, -0.82, 2.82], "N129": [2.01, 2.52, -0.55], "N125": [-1.05, 3.19, -0.5], "Ga141": [2.49, -2.3, 0.11], "O153": [-1.08, -2.49, 2.08], "N93": [-0.64, -1.59, -3.04], "N97": [1.6, 0.73, -3.15], "Al214": [2.16, -0.71, 2.9], "N94": [-1.53, 1.48, -3.11], "O206": [0.57, -0.78, 3.76], "O156": [2.87, -2.05, 1.95], "O151": [-2.07, 3.37, 1.85]}, "PBEsol's initial-state changes of the near atoms' lines, with no hole, eV": {"Ga142 2p": 0.76, "Ga138 2p": 0.68, "Ga139 2p": 0.56, "Ga109 2p": 0.56, "O154 1s": -0.05, "O157 1s": 0.26, "N128 1s": 0.52, "N123 1s": 0.51, "Al276 2p": -0.23, "N129 1s": 0.34, "N125 1s": 0.25, "Ga141 2p": 0.35, "O153 1s": -0.35, "N93 1s": 0.45, "N97 1s": 0.33, "Al214 2p": 0.11, "N94 1s": 0.32, "O206 1s": 0.07, "O156 1s": 0.26}}], "agreement_of_the_functionals_on_the_changes": {"margin": 0.1, "all methods": {"on_each_atom's_sign": {"agree": 2, "disagree": 0}, "on_each_pair's_order": {"agree": 1, "disagree": 0}}, "r²SCAN against HSE06": {"on_each_atom's_sign": {"agree": 2, "disagree": 0}, "on_each_pair's_order": {"agree": 1, "disagree": 0}, "mean_difference": -0.035, "mean_absolute_difference_as_percent_of_the_mean_size": 5.4, "mean_absolute_difference_in_changes_between_atoms_as_percent_of_their_mean_size": 3.7}, "PBEsol against HSE06": {"on_each_atom's_sign": {"agree": 2, "disagree": 0}, "on_each_pair's_order": {"agree": 1, "disagree": 0}, "mean_difference": -0.08, "mean_absolute_difference_as_percent_of_the_mean_size": 12.4, "mean_absolute_difference_in_changes_between_atoms_as_percent_of_their_mean_size": 29.6}}, "median minutes for one hole on 32 CPUs, with each functional starting from the last one's orbitals": {"PBEsol": 5.9, "r²SCAN": 6.0, "HSE06": 45.4}, "run_times": ["single points of the ground state in VASP, in PBEsol, then r²SCAN, then HSE06, 2 runs (285 to 286 atoms): 3,152 to 4,113 s each on 32 vCPUs (AMD EPYC).", "single points with a core hole in VASP, in PBEsol, then r²SCAN, then HSE06, 10 runs (285 to 286 atoms): 2,924 to 4,353 s each on 32 vCPUs (AMD EPYC)."]}